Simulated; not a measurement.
{"formula": "MnNi14Cu", "space_group": "P4/mmm", "property": "orbital make-up of the electronic states", "method": {"name": "r²SCAN, with Löwdin's projections of the states", "program": "our DFT code", "known_error": "In our tests on 61 crystals, our DFT code and VASP agreed within 0.05 eV on a centre and 1 point on a share nine times in ten, but another choice of orbitals often changes a share by 10 to 60% of itself, and typically moves a centre by 0.1 eV, or by 0.3 for an early metal's d and 0.7 for a metal's p."}, "notes": ["Our DFT code projects the states on free atoms' orbitals, made orthogonal by Löwdin's method, and our own script averages over energy, so counts and shares are approximate.", "A shell's centre is the mean energy of the middle 80% of its filled states, over all its element's atoms, and its marks are the means around their 10% and 90% points. Its count includes its share of the bonds, so a formally empty shell has one too.", "Energies are from the Fermi level, and states are counted down to −12 eV. A shell may have gaps between its marks, so its centre is a mean and needn't be a level. Weight in a distant band can pull a mark far out, and the centre too.", "Densities of states are of both spins, and are converged to about 5%, except beside narrow peaks and in dips. Those at the Fermi level are averaged over about 0.1 eV, so beside a steep edge they take in its tail.", "The rest of the states lies in shells that aren't named, such as most elements' outer s, or in no orbital, as between the atoms. Most metals' empty p shells aren't projected on, so their neighbours' counts and shares take in part of that weight.", "The remaining notes are on the crystal's structure and ground state.", "r²SCAN can give a metal moments that are too large, or that the real one lacks, and can choose the wrong order."], "values": {"filled_shells": {"Mn 3d": {"electrons_per_atom": 5.7, "centre_eV": -2.69, "lower_mark_eV": -4.8, "upper_mark_eV": -0.9}, "Ni 3d": {"electrons_per_atom": 8.8, "centre_eV": -2.3, "lower_mark_eV": -4.3, "upper_mark_eV": -0.8}, "Cu 3d": {"electrons_per_atom": 9.7, "centre_eV": -3.04, "lower_mark_eV": -4.5, "upper_mark_eV": -1.3}}, "states_at_the_fermi_level_per_eV_per_atom": 1.0, "mean_states_per_eV_per_atom_in_ranges_from_the_fermi_level": {"−1.5 to 0 eV": 1.77, "−0.3 to 0 eV": 0.95, "0 to 0.3 eV": 1.1, "0 to 1.5 eV": 0.6}, "shares_at_the_fermi_level_percent": {"Ni 3d": 88, "Mn 3d": 2, "Cu 3d": 1, "the rest": 9}, "states_at_the_fermi_level_per_eV_per_atom_of_its_element": {"Mn 3d": 0.27, "Ni 3d": 1.01, "Cu 3d": 0.2}}, "structure": {"cell": {"a": 4.954, "c": 6.995}, "sites": [["Mn", "1a", 0, 0, 0], ["Ni", "1b", 0, 0, 0.5], ["Ni", "1d", 0.5, 0.5, 0.5], ["Ni", "2e", 0, 0.5, 0.5], ["Ni", "2f", 0, 0.5, 0], ["Ni", "8r", 0.251, 0.251, 0.2545], ["Cu", "1c", 0.5, 0.5, 0]], "relaxed_in": "r²SCAN", "starting_structure": "a calculated one from the Alexandria database"}, "ground_state": {"method": "r²SCAN", "program": "our DFT code", "energy_above_hull_meV_per_atom": 24, "magnetic_order": "ferromagnetic"}, "notes_on_the_results": {"notes": ["Within 1.5 eV of the Fermi level the density of states, per eV and atom and averaged over about 0.1 eV, is highest (3.10) at −1.10 eV. Within 1.5 eV of the Fermi level it is lowest (0.25) at +1.25 eV."]}, "run_times": {"this_property": ["Our DFT code, r²SCAN single point with density of states (16 atoms, 245 k-points, 1,690-point k-mesh for the density of states, spin-polarised): 2.0 min on 16 vCPUs (Intel Xeon)."]}}